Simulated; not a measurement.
{"formula": "ScNbIr2Sb2", "space_group": "Pmn2_1", "property": "Seebeck coefficient against doping and temperature", "of": {"carriers": "electrons"}, "method": {"name": "Boltzmann equation at a constant relaxation time, on HSE06's bands with spin–orbit coupling, as our own script fitted them to its levels and r²SCAN's", "program": "The DFT code and BoltzTraP2 26.3.1", "known_error": "In our tests on 16 doped crystals with gaps under 1 eV in r²SCAN, it missed 66 measured coefficients by 20 μV/K in the median, and nine in ten by under 70. Our checks add no k-points between the lines that a note describes, so a value can occasionally be off by several times what they show, above all where many bands cross near an edge, as in a supercell."}, "notes": ["In an intermetallic compound of a transition metal, HSE06 can make the gap far too wide.", "Each mass is that of one parabolic band with as many electrons and the same conductivity or Seebeck coefficient. Those are of the electrons alone, and count the undoped crystal's own among them.", "The values without an axis are for grains of all orientations side by side.", "While one sign of carrier conducts, the coefficient depends on how the relaxation time changes with energy, and not on its length. The second set of values has scattering in proportion to the density of states, which in doped crystals missed measurements by more, nearly always falling short, and sometimes had the wrong sign.", "Doping only moves the Fermi level in the static crystal's bands, which is crude at 10²¹ per cm³. Phonon drag and polarons are left out, and whether the crystal can be so doped or so heated isn't calculated."], "caution": "Some of these results are doubtful; see the notes after them.", "structure": {"cell": {"a": 4.424, "b": 8.835, "c": 6.245}, "sites": [["Sc", "2a", 0, 0.1246, 0], ["Nb", "2a", 0, 0.6238, 0.0133], ["Ir", "2a", 0, 0.3851, 0.2717], ["Ir", "2a", 0, 0.8622, 0.2421], ["Sb", "2a", 0, 0.1197, 0.4971], ["Sb", "2a", 0, 0.6308, 0.5179]], "relaxed_in": "r²SCAN", "starting_structure": "a calculated one from the Open Quantum Materials Database"}, "values": {"net_doping_per_cm3": [1e+18, 1e+19, 1e+20, 1e+21], "seebeck_coefficient_microvolt_per_K": {"300 K": [-452, -263, -124, -32], "600 K": [-578, -382, -202, -61], "900 K": [-536, -442, -252, -86]}, "seebeck_coefficient_with_scattering_by_density_of_states_microvolt_per_K": {"300 K": [-373, -182, -59, -18], "600 K": [-485, -290, -125, -28], "900 K": [-464, -358, -176, -39]}, "seebeck_coefficient_by_axis_microvolt_per_K": {"a": {"300 K": [-446, -258, -133, -36], "600 K": [-587, -392, -215, -68], "900 K": [-457, -453, -265, -96]}, "b": {"300 K": [-449, -260, -112, -9], "600 K": [-557, -361, -177, -33], "900 K": [-596, -413, -222, -70]}, "c": {"300 K": [-456, -266, -122, -33], "600 K": [-579, -383, -203, -60], "900 K": [-576, -442, -252, -83]}}, "conductivity_over_relaxation_time_1e18_per_ohm_m_s": {"300 K": [0.046, 0.45, 4.0, 31], "600 K": [0.04, 0.4, 3.8, 30], "900 K": [0.041, 0.36, 3.4, 27]}, "conductivity_over_relaxation_time_by_axis_1e18_per_ohm_m_s": {"a": {"300 K": [0.043, 0.41, 3.6, 35], "600 K": [0.038, 0.38, 3.7, 34], "900 K": [0.045, 0.36, 3.5, 31]}, "b": {"300 K": [0.025, 0.25, 2.2, 9.2], "600 K": [0.02, 0.2, 1.8, 8.8], "900 K": [0.017, 0.16, 1.5, 8.2]}, "c": {"300 K": [0.069, 0.68, 6.2, 49], "600 K": [0.061, 0.61, 5.8, 46], "900 K": [0.062, 0.55, 5.3, 41]}}, "undoped_seebeck_coefficient_microvolt_per_K": {"600 K": -22, "900 K": -41}, "undoped_seebeck_coefficient_with_scattering_by_density_of_states_microvolt_per_K": {"600 K": -125, "900 K": -38}, "undoped_seebeck_coefficient_by_axis_microvolt_per_K": {"a": {"600 K": 352, "900 K": 211}, "b": {"600 K": -879, "900 K": -612}, "c": {"600 K": -295, "900 K": -240}}, "undoped_conductivity_over_relaxation_time_1e18_per_ohm_m_s": {"600 K": 0.00054, "900 K": 0.021}, "undoped_conductivity_over_relaxation_time_by_axis_1e18_per_ohm_m_s": {"a": {"600 K": 0.00083, "900 K": 0.032}, "b": {"600 K": 0.00015, "900 K": 0.0052}, "c": {"600 K": 0.00066, "900 K": 0.025}}, "undoped_carriers_of_each_sign_per_cm3": {"600 K": 6900000000000000.0, "900 K": 3e+17}, "fermi_level_above_the_conduction_band_bottom_eV": {"300 K": [-0.07, 0.0, 0.09, 0.32], "600 K": [-0.2, -0.08, 0.06, 0.31], "900 K": [-0.36, -0.19, 0.0, 0.29]}, "conductivity_mass_in_electron_masses": {"300 K": [0.62, 0.63, 0.7, 0.9], "600 K": [0.71, 0.71, 0.74, 0.95], "900 K": [0.79, 0.79, 0.82, 1.1]}, "seebeck_mass_in_electron_masses": {"300 K": [0.72, 0.75, 1.0, 1.1], "600 K": [0.96, 0.98, 1.1, 1.0], "900 K": [1.0, 1.0, 1.1, 1.0]}, "highest_power_factor_over_relaxation_time_1e10_W_per_m_K2_s": {"300 K": 6.5, "600 K": 18, "900 K": 28}, "doping_at_that_power_factor_per_cm3": {"300 K": 2e+20, "600 K": 3e+20, "900 K": 3e+20}, "seebeck_coefficient_at_that_power_factor_microvolt_per_K": {"300 K": -97, "600 K": -136, "900 K": -159}, "with_a_coefficient_of_at_least_100_microvolt_per_K": {"highest_power_factor_over_relaxation_time_1e10_W_per_m_K2_s": {"300 K": 6.5}, "doping_at_that_power_factor_per_cm3": {"300 K": 2e+20}, "seebeck_coefficient_at_that_power_factor_microvolt_per_K": {"300 K": -100}}, "gap_of_these_bands_eV": 0.94}, "ground_state": {"method": "r²SCAN", "program": "dft", "energy_above_hull_meV_per_atom": 0, "magnetic_order": "none"}, "notes_on_the_results": {"notes": ["The bands are r²SCAN's, corrected by a fit to HSE06's own levels at 39 k-points. Near the edges the fit misses a point that is left out of it by about 6 meV, on average.", "The bands have a gap of 0.94 eV, against a gap of 0.54 eV in r²SCAN with spin–orbit coupling. HSE06 was made self-consistent on a thin k-mesh, which can widen a narrow gap by about 0.05 eV.", "Within 0.3 eV of their bottom, the conduction bands have minima at a point near k = (0.44, 0, 0) (2 valleys, in one spin–orbit branch) and at the zone-boundary point k = (0.5, 0, 0) (one valley, 0.09 eV higher). Here k is in the reciprocal axes of the conventional cell. Valleys with a barrier of under 15 meV between them count as one. Where the coupling parts the spins, a valley that is named for a point may lie beside it. Where two bands cross, the interpolation can make the crossing look like a valley.", "The sums count the calculated bands' states within 1.2 eV of the band edges, with BoltzTraP2's limit on the Fermi function's argument (fd._FD_XMAX) set to 60. For the second set, our script finds the mean squared velocity at each energy in bins of 0.005 meV, on up to eight randomly shifted k-meshes.", "BoltzTraP2 interpolated the bands from 454 k-points that symmetry leaves distinct, and misses further points near the edges by about 4 meV. The crystal's lattice planes lie up to 8.8 Å apart, so each k-point near a band edge was put on a line of 12 across the zone, at right angles to those planes. As a check, the sums were repeated with lines of half as many, and with a Fourier series that is smoother from one line to the next, each time with other random shifts. That changes the given tables of Seebeck coefficients and conductivities by 2% or less, with a coefficient's size taken as at least 86 μV/K and at most 500.", "The undoped crystal's own electrons and holes change the coefficient by 10 μV/K or more up to 10¹⁸ per cm³ at 900 K, and the second set's often at heavier doping and lower temperature too. Those values hang on the gap, and on giving electrons and holes the same relaxation time.", "The undoped values hang on the gap, and the coefficient above all on the assumption that electrons and holes have the same relaxation time. At 600 K they hold only for a perfect crystal, since a real one's defects can outnumber so few carriers. At 300 K so few carriers cross the gap that they aren't given.", "The highest power factor is sought among the dopings of 10¹⁷ to 10²¹ per cm³ that give the coefficient the carriers' own sign, and leave the Fermi level within 0.5 eV of the gap. At 300 K its coefficient is under 100 μV/K in size, so the carriers' own conduction of heat would leave a poor thermoelectric.", "The remaining notes are on the crystal's structure and ground state.", "Without spin–orbit coupling, a narrow gap in r²SCAN of a compound of Sb, Te, Hg or Tl can be too wide as well as too narrow."]}, "run_times": {"this_property": ["r²SCAN+SOC single point with band energies, 7 runs (12 atoms, 80 k-points): from 34 s (bands at 9 k-points) to 1.8 min (bands at 71 k-points) on 16 vCPUs (Intel Xeon), summing to 9.2 min.", "Gaussian-process model of a hybrid's correction to the bands, 3 runs: 1 to 2 s each on 4 vCPUs (AMD EPYC), summing to 5 s.", "HSE06+SOC single point with band energies, 3 runs (12 atoms, 16 k-points, light settings): from 4.1 min to 5.7 min (both of those: bands at 9 k-points) on 16 vCPUs (Intel Xeon), summing to 15 min.", "r²SCAN+SOC single point with band energies, 3 runs (12 atoms, 80 k-points): from 73 s to 75 s (both of those: bands at 74 k-points) on 16 vCPUs (Intel Xeon), summing to 3.7 min.", "BoltzTraP2, band interpolation and Boltzmann transport, 3 runs (12 atoms, 22 bands): from 13 s to 20 s (both of those: 454 irreducible k-points) on 4 vCPUs (AMD EPYC), summing to 51 s.", "BoltzTraP2, band interpolation and search for valleys (12 atoms, 22 bands, 237 irreducible k-points): 3 s on 4 vCPUs (AMD EPYC).", "Together these used 7.5 vCPU-hours."]}}